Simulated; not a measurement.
{"material": "amorphous SiO₂/largely crystalline HfO₂ with an oxide layer of 75% Ce and 25% Ta", "family": "dipole layers between amorphous silica and largely crystalline hafnia", "design": {"dopant": "Ce", "codopant": "Ta", "share": 25}, "added_cations_1e14_per_cm2": {"Ce": 5.44, "Ta": 1.81}, "method": "Learned potentials made this structure. NEP89 quenched the two films, and PET-MAD relaxed them, and then, with every mass set to 25 u, melted the middle of the stack at 5000 K, held it at 3200 K for 4.5 ps, cooled it to 1400 K in 9 ps and then to 100 K, and relaxed it. r²SCAN at 500 eV (PAW, Γ point, dipole correction) then relaxed it for up to 12 steps, towards 0.12 eV/Å. Atoms tagged 0 stayed where the potentials put them, and those tagged 2 moved as one body. The undoped stacks' and crystalline oxides' values were calculated beforehand in the DFT code, with the same PAW files. A threshold shift is the vacuum step of a blank, which is the same stack with a layer of HfO₂, less this stack's.", "check_against_measurements": "This method missed its check: for six elements, differences between mean shifts were 0.32 V off, where 0.25 was allowed and predicting no change gives 0.44. That supports a large change's direction, and not its size. The other quantities are unchecked. No measured shift was compared for Ce.", "limits": "There is no silicon channel, gate metal or fixed charge, and the layer was put at the interface by hand. The potentials have no explicit long-range electrostatics. PET-MAD's energies favour large dipoles more than r²SCAN's do, so it probably exaggerates differences between layers. The slab's free faces can set its gap. The melt's height is fixed by an assumed volume for each oxide, which the added thickness mostly repeats.", "note": "This is one small glass. Its step scatters from glass to glass by 0.6 to 1.2 V, depending on the layer, so only the mean of many is a prediction. A state's shares are as the DFT code divides it among the atoms, and another division would give other shares.", "zero_of_the_shifts": "The blank only adds HfO₂ to HfO₂, which should shift nothing, yet its vacuum step lies 0.26 ± 0.05 V from that of the stack with no layer, for an unknown cause. So the zero of these shifts is unsure by about that much, and those from the blank were mostly more negative than the measured ones.", "threshold_shift_of_all_cells_V": {"mean": -0.373, "standard_error": 0.055, "cells": 120, "mean_from_the_stack_with_no_layer": -0.098}, "r2SCAN": {"vacuum_step_hafnia_less_silica_eV": -1.21, "slab_gap_eV": 1.212, "highest_filled_state_shares": {"O": 0.93, "Si": 0.01, "Hf": 0.03, "Ce": 0.04, "Ta": 0.0}, "lowest_empty_state_shares": {"O": 0.04, "Si": 0.0, "Hf": 0.0, "Ce": 0.96, "Ta": 0.0}, "threshold_shift_V": -0.081, "largest_force_left_eV_per_angstrom": 0.117, "dopants": {"Ce": {"effective_coordination_number": 4.96, "oxygen_bond_angstrom": 2.232, "share_of_its_oxygens_on_Si": 0.31, "share_of_its_oxygens_on_Hf": 0.62}, "Ta": {"effective_coordination_number": 5.05, "oxygen_bond_angstrom": 1.932, "share_of_its_oxygens_on_Si": 0.09, "share_of_its_oxygens_on_Hf": 0.55}}, "Si_O_Si_bridges": 40, "oxygens_on_one_Si": 18, "O_O_bonds": 0}, "structure_from_the_learned_potentials": {"cell_angstrom": [10.5, 10.5, 30.0], "elements": "O Si O Si O O O Si Si Si Si O O O O O O O Si O O O O O O O O Si Si O O O Si Si Si Si O O O O O Si O Si Si O O Si O O O Si Si Si O O Si O O O O O O O O O O Si Si O O Si O O O Hf Hf O O O O Hf Hf O O Hf O O O Hf Hf O Hf O O O O O O Hf Hf Hf O Hf Hf O O O O O O O O O Hf Hf Hf O O O O Hf Hf O O O Hf O O Hf O Hf Hf O Hf O O O O Hf O O O O Ce Ce O O O O Ce O Ce O O O Ta O O O O O O O O Ta Ce Ce O", "tags": "0001110010001000011100110010001011000011000011100001111111001111101111101221112211222212211111211122221112111111111222212222221111212121221222221111111111111111111111111", "positions_angstrom": [[5.39, 8.342, 6.009], [2.246, 3.444, 6.093], [2.34, 6.485, 8.077], [10.047, 1.471, 13.67], [9.14, 5.242, 10.842], [6.8, 5.429, 11.282], [1.194, 2.421, 5.376], [0.856, 8.887, 6.592], [7.79, 4.536, 10.315], [4.861, 2.137, 6.708], [2.404, 6.354, 6.448], [0.125, 1.775, 7.701], [9.36, 9.656, 10.773], [1.341, 10.381, 6.154], [5.27, 7.155, 8.325], [6.27, 3.005, 6.72], [5.158, 4.375, 8.568], [3.143, 3.934, 9.882], [1.964, 1.751, 11.57], [3.702, 5.813, 11.559], [3.773, 2.955, 5.801], [7.704, 4.504, 8.604], [9.552, 2.987, 13.908], [1.502, 4.615, 14.51], [3.962, 6.274, 6.08], [1.108, 8.76, 8.189], [2.476, 7.84, 10.366], [6.443, 4.4, 7.572], [5.823, 9.786, 6.623], [7.312, 9.922, 6.034], [7.154, 0.52, 10.171], [1.628, 7.661, 5.853], [2.736, 4.521, 11.326], [6.689, 1.822, 11.033], [0.986, 2.712, 8.681], [5.941, 8.342, 9.181], [6.418, 5.698, 6.58], [5.719, 9.681, 8.252], [0.741, 1.385, 12.556], [8.936, 0.379, 13.27], [4.353, 1.982, 8.259], [0.433, 1.247, 6.197], [5.031, 0.62, 6.15], [8.786, 10.09, 6.587], [2.726, 4.538, 15.597], [5.034, 8.232, 10.618], [0.027, 1.016, 15.199], [1.553, 7.498, 9.091], [9.752, 8.802, 6.324], [9.444, 0.815, 5.735], [1.853, 4.984, 5.758], [2.507, 3.912, 18.658], [0.097, 5.243, 10.224], [3.734, 7.442, 11.326], [2.646, 3.149, 12.179], [3.117, 0.619, 11.533], [7.048, 6.349, 12.654], [5.304, 2.534, 10.535], [0.121, 3.906, 9.328], [8.699, 10.322, 8.202], [7.49, 8.41, 9.528], [8.463, 5.341, 16.784], [3.902, 3.477, 15.382], [0.232, 6.674, 9.497], [1.472, 1.878, 10.001], [2.088, 3.343, 7.692], [1.243, 5.176, 11.368], [8.238, 9.89, 9.678], [4.448, 3.171, 9.342], [7.79, 2.994, 10.83], [3.279, 6.11, 15.394], [5.295, 6.881, 6.723], [3.336, 2.276, 18.525], [7.759, 0.564, 24.62], [7.431, 9.314, 22.807], [4.743, 7.351, 14.703], [9.06, 9.007, 12.648], [6.23, 7.721, 20.926], [10.2, 0.569, 24.569], [4.902, 9.321, 22.611], [1.929, 0.568, 17.081], [6.021, 9.563, 16.488], [1.068, 4.064, 23.096], [2.508, 4.063, 24.622], [4.949, 7.569, 24.569], [8.905, 5.815, 24.196], [0.983, 7.646, 21.006], [7.759, 4.064, 24.624], [2.182, 2.314, 22.808], [1.875, 0.801, 19.081], [0.254, 5.811, 20.351], [9.267, 4.421, 19.853], [7.208, 0.536, 19.162], [3.695, 7.63, 20.052], [2.509, 0.564, 24.622], [9.291, 2.874, 17.26], [0.202, 7.916, 12.714], [8.5, 1.887, 19.691], [7.431, 2.316, 22.808], [3.653, 5.814, 24.197], [3.654, 9.313, 24.196], [6.318, 4.066, 23.097], [6.507, 3.489, 16.719], [4.672, 2.323, 20.436], [10.214, 9.13, 20.43], [2.181, 9.314, 22.807], [5.927, 3.918, 20.879], [3.207, 0.393, 14.23], [5.601, 9.342, 14.438], [6.565, 5.946, 18.911], [1.415, 8.914, 15.462], [10.269, 6.384, 15.484], [0.408, 9.777, 18.656], [6.026, 0.528, 20.913], [10.149, 2.626, 20.505], [1.068, 0.565, 23.096], [8.905, 2.315, 24.197], [10.2, 4.07, 24.566], [10.154, 2.322, 22.612], [0.861, 4.078, 21.16], [7.76, 7.564, 24.621], [1.069, 7.565, 23.094], [8.904, 9.314, 24.196], [2.509, 7.563, 24.62], [10.153, 9.324, 22.61], [10.152, 5.823, 22.61], [4.759, 9.186, 20.487], [0.631, 0.614, 20.854], [8.386, 8.067, 17.347], [4.761, 2.712, 17.005], [2.181, 5.813, 22.807], [7.496, 7.675, 19.206], [6.318, 7.565, 23.096], [8.303, 9.55, 19.994], [6.318, 0.564, 23.095], [1.088, 2.659, 19.09], [7.432, 5.814, 22.81], [10.2, 7.57, 24.567], [3.481, 0.311, 20.207], [3.654, 2.314, 24.198], [4.904, 2.32, 22.613], [4.949, 4.069, 24.568], [4.95, 0.566, 24.568], [4.902, 5.823, 22.612], [10.118, 3.884, 15.773], [1.243, 6.964, 14.151], [4.752, 0.642, 16.536], [4.044, 8.658, 16.368], [5.932, 9.232, 18.669], [7.47, 7.882, 12.307], [9.883, 9.934, 16.468], [1.885, 4.034, 16.95], [4.626, 5.7, 20.124], [8.04, 6.011, 13.94], [6.378, 7.394, 15.895], [9.31, 7.236, 19.862], [2.884, 10.085, 15.838], [4.063, 4.529, 18.114], [8.97, 8.637, 14.884], [1.683, 5.337, 19.089], [5.603, 6.284, 13.363], [3.311, 3.835, 20.357], [3.595, 8.062, 12.86], [7.616, 0.169, 17.136], [6.286, 1.245, 12.482], [8.326, 6.881, 15.703], [4.68, 10.367, 12.712], [7.643, 3.934, 18.385], [5.9, 2.107, 18.818]]}, "structure_after_r2SCAN": {"cell_angstrom": [10.5, 10.5, 30.0], "elements": "O Si O Si O O O Si Si Si Si O O O O O O O Si O O O O O O O O Si Si O O O Si Si Si Si O O O O O Si O Si Si O O Si O O O Si Si Si O O Si O O O O O O O O O O Si Si O O Si O O O Hf Hf O O O O Hf Hf O O Hf O O O Hf Hf O Hf O O O O O O Hf Hf Hf O Hf Hf O O O O O O O O O Hf Hf Hf O O O O Hf Hf O O O Hf O O Hf O Hf Hf O Hf O O O O Hf O O O O Ce Ce O O O O Ce O Ce O O O Ta O O O O O O O O Ta Ce Ce O", "tags": "0001110010001000011100110010001011000011000011100001111111001111101111101221112211222212211111211122221112111111111222212222221111212121221222221111111111111111111111111", "positions_angstrom": [[5.39, 8.342, 6.009], [2.246, 3.444, 6.093], [2.34, 6.485, 8.077], [10.145, 1.345, 13.496], [9.164, 5.22, 10.859], [6.814, 5.33, 11.199], [1.194, 2.421, 5.376], [0.856, 8.887, 6.592], [7.853, 4.474, 10.276], [4.861, 2.137, 6.708], [2.404, 6.354, 6.448], [0.125, 1.775, 7.701], [9.465, 9.57, 10.654], [1.341, 10.381, 6.154], [5.27, 7.155, 8.325], [6.27, 3.005, 6.72], [5.158, 4.375, 8.568], [3.184, 3.896, 9.897], [2.066, 1.642, 11.478], [3.69, 5.766, 11.591], [3.773, 2.955, 5.801], [7.704, 4.504, 8.604], [9.749, 2.89, 13.712], [1.687, 4.597, 14.269], [3.962, 6.274, 6.08], [1.108, 8.76, 8.189], [2.519, 7.811, 10.348], [6.443, 4.4, 7.572], [5.823, 9.786, 6.623], [7.312, 9.922, 6.034], [7.171, 0.41, 10.278], [1.628, 7.661, 5.853], [2.755, 4.442, 11.344], [6.784, 1.813, 11.035], [0.986, 2.712, 8.681], [5.941, 8.342, 9.181], [6.418, 5.698, 6.58], [5.719, 9.681, 8.252], [0.868, 1.15, 12.434], [8.989, 0.308, 13.086], [4.353, 1.982, 8.259], [0.433, 1.247, 6.197], [5.031, 0.62, 6.15], [8.786, 10.09, 6.587], [2.904, 4.473, 15.36], [5.065, 8.2, 10.628], [0.13, 0.874, 15.012], [1.553, 7.498, 9.091], [9.752, 8.802, 6.324], [9.444, 0.815, 5.735], [1.853, 4.984, 5.758], [2.713, 3.82, 18.394], [0.124, 5.227, 10.242], [3.76, 7.385, 11.308], [2.68, 3.041, 12.151], [3.262, 0.564, 11.326], [7.153, 6.267, 12.53], [5.425, 2.528, 10.485], [0.121, 3.906, 9.328], [8.699, 10.322, 8.202], [7.499, 8.377, 9.48], [8.632, 5.274, 16.589], [4.063, 3.408, 15.092], [0.253, 6.664, 9.532], [1.504, 1.855, 9.954], [2.088, 3.343, 7.692], [1.268, 5.108, 11.381], [8.266, 9.837, 9.66], [4.494, 3.153, 9.347], [7.928, 2.92, 10.76], [3.439, 6.045, 15.246], [5.295, 6.881, 6.723], [3.545, 2.189, 18.246], [7.961, 0.5, 24.32], [7.632, 9.25, 22.506], [4.889, 7.309, 14.586], [9.189, 8.908, 12.514], [6.44, 7.675, 20.641], [10.401, 0.505, 24.269], [5.104, 9.257, 22.31], [2.101, 0.524, 16.817], [6.215, 9.531, 16.248], [1.27, 4.0, 22.795], [2.71, 3.999, 24.322], [5.151, 7.505, 24.268], [9.106, 5.75, 23.895], [1.201, 7.572, 20.704], [7.96, 4.0, 24.324], [2.383, 2.25, 22.507], [2.086, 0.729, 18.82], [0.464, 5.738, 20.055], [9.482, 4.354, 19.56], [7.424, 0.472, 18.898], [3.914, 7.581, 19.744], [2.711, 0.499, 24.321], [9.476, 2.816, 17.045], [0.337, 7.826, 12.529], [8.68, 1.837, 19.443], [7.633, 2.252, 22.508], [3.855, 5.75, 23.896], [3.856, 9.249, 23.895], [6.52, 4.002, 22.796], [6.702, 3.419, 16.435], [4.885, 2.244, 20.14], [10.426, 9.049, 20.161], [2.383, 9.25, 22.507], [6.144, 3.843, 20.538], [3.331, 0.312, 13.99], [5.751, 9.269, 14.215], [6.745, 5.904, 18.641], [1.618, 8.817, 15.255], [10.443, 6.332, 15.3], [0.641, 9.676, 18.385], [6.238, 0.466, 20.622], [10.353, 2.571, 20.213], [1.269, 0.5, 22.796], [9.106, 2.251, 23.897], [10.401, 4.006, 24.265], [10.355, 2.257, 22.311], [1.073, 4.014, 20.858], [7.961, 7.5, 24.321], [1.27, 7.5, 22.793], [9.106, 9.25, 23.896], [2.71, 7.499, 24.319], [10.354, 9.26, 22.309], [10.354, 5.759, 22.31], [4.967, 9.13, 20.202], [0.839, 0.546, 20.557], [8.658, 7.996, 17.126], [4.96, 2.652, 16.704], [2.383, 5.749, 22.507], [7.699, 7.613, 18.964], [6.52, 7.5, 22.795], [8.533, 9.492, 19.692], [6.52, 0.5, 22.795], [1.302, 2.585, 18.81], [7.633, 5.75, 22.509], [10.402, 7.505, 24.266], [3.699, 0.25, 19.931], [3.856, 2.249, 23.897], [5.105, 2.256, 22.313], [5.15, 4.004, 24.268], [5.151, 0.502, 24.267], [5.104, 5.759, 22.311], [10.288, 3.828, 15.578], [1.426, 6.887, 13.943], [4.926, 0.584, 16.246], [4.224, 8.61, 16.205], [6.142, 9.18, 18.394], [7.608, 7.781, 12.158], [10.071, 9.794, 16.288], [2.07, 3.932, 16.691], [4.808, 5.637, 19.832], [8.162, 5.897, 13.789], [6.574, 7.385, 15.73], [9.498, 7.165, 19.628], [3.069, 10.026, 15.619], [4.277, 4.434, 17.82], [9.137, 8.557, 14.676], [1.904, 5.264, 18.794], [5.716, 6.235, 13.249], [3.514, 3.754, 20.07], [3.64, 8.007, 12.834], [7.841, 0.088, 16.875], [6.337, 1.341, 12.507], [8.5, 6.792, 15.513], [4.842, 10.331, 12.515], [7.776, 3.853, 18.179], [6.095, 2.013, 18.511]]}, "run_times": ["melt and quench of 2 cells with the learned potential PET-MAD, 64 runs (169 atoms): 2,068 to 5,326 s each on 4 vCPUs (AMD EPYC, Intel Xeon).", "r²SCAN relaxation, 127 runs (169 atoms): 461 to 5,617 s each on 16 vCPUs (AMD EPYC, Intel Xeon).", "HSE06 single point, 4 runs (169 atoms): 771 to 1,297 s each on 16 vCPUs (AMD EPYC, Intel Xeon)."]}